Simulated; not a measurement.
{"film": "amorphous In–Ga–Zn oxide (In:Ga:Zn = 1:4:1)", "defect": "one added H", "method": "Plane-wave PAW DFT in VASP 6.6.1, with the potentials In_d, Ga_d_GW, Zn, O and H, at 450 eV, in a periodic amorphous cell of about 72 metal atoms, made self-consistent at the one k-point (¼, ¼, ¼). Each run begins with a rough one in PBEsol, which in a charged cell gives a BRMIX warning, as it starts from neutral atoms. Every run is a single point at a structure that r²SCAN relaxed in our DFT code, in a cell that a learned potential had quenched. A defect's structure is a minimum from a search about one site. It needn't be the lowest there, nor its charge the stable one. The cell has one defect for about 100 O, and a uniform background cancels any charge. Its O are matched to the perfect film's by the least movement, which also names any vacant site, and a distance from the defect is from the nearest of that site and its H. r²SCAN and LAK are meta-GGAs, and HSE06 is a screened hybrid. A shift is a core electron's binding energy, as XPS sees it, less its element's mean in the perfect cell. An initial-state shift has no hole, and is that of the depth of r²SCAN's 1s level, for the metals too. A shift with the hole comes from the cost in total energy of taking an electron from one atom's O 1s, In 3d, Ga 2p or Zn 2p shell and out of the cell, while the valence electrons relax, without spin, and the atoms and the other core electrons are held. That cost less the 1s level's depth is set against its mean over eight O, or two atoms of that metal, drawn at random from the perfect cell, and the difference is added to the initial-state shift. A defect's cell is aligned with the perfect one on the levels of the half of the atoms that lie furthest from the defect. The atoms described are any hydroxyl's O, the nearest metal to any H on metal and, where electrons are trapped, the nearby metal or pair of metals whose spheres gain most s electrons in r²SCAN. Beside an H, those must also match the metals that hold the electrons in our DFT code. If that leaves no O or no metal, the most changed one is added, which is that within 4 Å whose 1s level the defect moves most, up or down. In, Ga and Zn count as bonded to O within 2.65, 2.35 and 2.5 Å, and to H within 2.45, 2.2 and 2.25, and H to O within 1.3.", "film's_making": "The film is modelled by 8 cubic, periodic and stoichiometric cells of 174 atoms, with no surface and no hydrogen of their own. A learned potential cooled each from a melt, at 10 K/ps from 1,900 to 700 K, at no pressure. r²SCAN relaxed the cells to zero pressure, though a cube keeps a shear stress of about 1 GPa, and aged them: it put a vacancy (neutral, and +2) or a proton at each O, or a hydride beside each metal atom, relaxed, undid that and relaxed again, and kept any form that was over 0.04 eV lower with no O–O or metal–metal bond. A wider search can still find lower ones. A sputtered or ALD film isn't made so, and its structure may differ.", "known_errors": "An initial-state shift can have the wrong sign beside a defect: in our first 450 or so defects, r²SCAN's hole added 0.4 to 1.0 eV at a hydroxyl, and took 0.3 to 1.0 eV from a metal with trapped electrons, 0.2 ± 0.1 from a hydride's metal and 0.1 ± 0.2 from an O beside a vacancy. Beside a charged defect that was alone, with no free carriers, the shifts would be roughly 0.2 eV higher for each positive charge and lower for each negative one, which can be 100% of them, and that isn't added. The few drawn atoms leave the zero of the shifts with a hole unsure by about 0.04 eV, or 8% of a shift of 0.5 eV. In five defects' cells, a cutoff of 600 eV or four k-points moved r²SCAN's shifts by at most 0.01 eV, or 2% of their mean size. Between gases, such shifts were within about 5% of those of PySCF with all electrons, though each metal had only two or three gases. No larger cell was tried, and no second code has repeated a film.", "lab_check": "Against hydroxyls' measured O 1s shifts in eight crystalline hydroxides and oxyhydroxides, r²SCAN's were 14% (0.16 eV) off on average, mostly too small, which passes our bar of 25%. LAK's and HSE06's were 12% off. In amorphous InGaZnO₄, ZnGa₂O₄ and ZnAl₂O₄, seven separations of O 1s from a metal's line, less the same in that metal's own oxide, were 92% (0.23 eV) off in r²SCAN, which misses that bar, though the sources themselves scatter by 0.1 to 0.3 eV. The shifts of metal–metal bonds in GaSe and InSe had the right sign and were 33% too small, but are too few for a test. No shift at a vacancy or a hydride was checked.", "series": "XPS shifts: added H atoms in amorphous In–Ga–Zn oxide (In:Ga:Zn = 1:4:1)", "cell": {"name": "cell 8, site 73", "atoms_with_no_defect": "In12 Ga48 Zn12 O102", "side_Å": 12.8, "film's_density_g/cm³": 5.53}, "charge": "−1", "hydrogen_is": "a hydroxyl", "atoms_within_4_Å_of_the_defect_or_described_below,_by_their_numbers_in_this_cell,_xyz_in_Å": "H 174: 0.00 0.00 0.00; O 98: 0.24 0.75 -0.57; O 129: -0.23 -1.46 1.20; Ga 49: -1.01 1.62 -1.67; O 141: -1.48 1.07 1.81; Ga 15: -1.95 -0.70 1.62; O 139: -0.81 -2.15 -1.48; In 4: 1.90 0.71 -1.87; Ga 43: 0.12 -2.79 -0.05; O 128: -2.04 0.30 -2.41; O 74: -3.03 -1.05 -0.04; O 73: 1.86 -2.61 -0.54; O 168: 0.85 -0.59 -3.26; O 160: -1.81 2.87 -0.67; O 138: 2.46 2.41 -0.76; Ga 37: -2.58 -1.68 -1.88; Ga 32: 3.19 -1.64 0.42; In 3: 0.65 -1.76 3.15; Zn 68: -0.36 1.68 3.28; O 80: 3.41 -0.65 -1.29; O 105: 0.23 2.10 -3.05; O 143: 0.99 0.25 3.67; Ga 35: -0.07 -2.17 -3.24; O 116: 2.56 -2.12 2.10; Ga 41: 2.49 2.92 0.99; In 6: -3.85 -2.48 1.42", "about_this_form": ["Its H is bonded as at charge +1, and metals nearby trap the two further electrons. Except in Ga-rich films with no In, such forms nearly always lie over their site's form at +1 in HSE06, even with the Fermi level at the conduction edge."], "atoms": [{"line": "O 1s of atom 98", "is": "a hydroxyl's O", "neighbours_(and_how_many_O_each_metal_has)": "Ga at 1.88 Å (4 O), In at 2.10 Å (6 O); H at 0.974 Å", "from_the_defect_Å": 0.97, "in_the_perfect_film": "Ga at 1.84 Å (4 O), Ga at 1.88 Å (4 O), In at 2.15 Å (6 O)", "moved_from_there_Å": 0.35, "initial-state_shift_in_r²SCAN_eV": 0.31, "of_which_the_change_from_the_perfect_film_eV": 0.54, "shift_with_the_hole_eV": {"r²SCAN": 1.01, "LAK": 1.13, "HSE06": 1.03}}, {"line": "Ga 2p of atom 15", "is": "a metal with a share of the trapped electrons", "neighbours": "O at 1.84, 1.92 and 2.01 Å; nearest metal In at 2.61 Å", "from_the_defect_Å": 2.63, "in_the_perfect_film": "O at 1.83, 1.84, 1.84 and 1.94 Å; nearest metal Ga at 3.04 Å", "moved_from_there_Å": 1.43, "s_electrons_gained_in_r²SCAN": 0.15, "initial-state_shift_in_r²SCAN_eV": -0.07, "of_which_the_change_from_the_perfect_film_eV": -0.04, "shift_with_the_hole_eV": {"r²SCAN": -0.67, "LAK": -0.73, "HSE06": -0.71}}, {"line": "In 3d of atom 6", "is": "a metal with a share of the trapped electrons", "neighbours": "O at 2.07, 2.10, 2.11 and 2.21 Å; nearest metal Ga at 2.61 Å", "from_the_defect_Å": 4.79, "in_the_perfect_film": "O at 2.05, 2.07, 2.10 and 2.11 Å; nearest metal Ga at 3.27 Å", "moved_from_there_Å": 0.3, "s_electrons_gained_in_r²SCAN": 0.05, "initial-state_shift_in_r²SCAN_eV": 0.25, "of_which_the_change_from_the_perfect_film_eV": -0.42, "shift_with_the_hole_eV": {"r²SCAN": -0.16, "LAK": -0.19, "HSE06": -0.2}}], "other_atoms_within_4_Å": {"columns": "the atom (and its neighbours), its distance from the defect in Å, its initial-state shift in r²SCAN, and the change in that from the perfect film, in eV", "rows": ["O 129 (InGa2) 1.91 0.12 -0.13", "Ga 49 (4 O) 2.54 -0.03 0.11", "O 141 (InGaZn) 2.57 -0.29 -0.13", "O 139 (Ga3) 2.74 -0.49 -0.29", "In 4 (6 O) 2.76 -0.39 -0.13", "Ga 43 (4 O) 2.80 -0.04 -0.12", "O 128 (Ga3) 3.18 -0.24 -0.07", "O 74 (InGa2Zn) 3.20 -0.04 -0.61", "O 73 (InGa2) 3.26 -0.25 -0.01", "O 168 (InGa2) 3.43 -0.19 -0.14", "O 160 (InGa2) 3.46 -0.12 0.03", "O 138 (In2Ga) 3.52 -0.28 -0.10", "Ga 37 (6 O) 3.61 -0.26 -0.21", "Ga 32 (5 O) 3.61 -0.42 0.10", "In 3 (6 O) 3.67 -0.10 0.00", "Zn 68 (5 O) 3.70 -0.23 -0.18", "O 80 (InGa2) 3.70 -0.14 0.08", "O 105 (In2Ga2) 3.71 0.39 0.01", "O 143 (InGaZn, was InGa2Zn) 3.81 -0.41 -0.37", "Ga 35 (4 O) 3.90 -0.28 -0.13", "O 116 (InGa2) 3.93 -0.18 0.00", "Ga 41 (4 O) 3.96 -0.13 -0.06"]}, "initial-state_shifts_in_r²SCAN_of_the_cell's_101_O_other_than_a_hydroxyl's": {"mean_change_from_the_perfect_film_of_the_13_within_4_Å_eV": -0.13, "greatest_eV": {"here": 0.81, "at_the_same_sites_in_the_perfect_film": 0.79}, "number_over_+0.8_eV": {"here": 1, "at_the_same_sites_in_the_perfect_film": 0}}, "rough_addition_to_the_shifts_beside_the_defect_if_it_were_alone,_with_no_background_or_free_carriers,_as_a_point_charge_in_the_film's_calculated_static_permittivity_eV": -0.23, "mean_seconds_for_one_hole_on_16_vCPUs,_with_the_last_two_starting_from_r²SCAN's_orbitals": {"the start in PBEsol": 317, "r²SCAN": 495, "LAK": 471, "HSE06": 3060}, "run_times": ["r²SCAN ground state, with core levels and field gradients, in VASP, 2 runs (174 to 175 atoms): 701 to 799 s each on 16 vCPUs (AMD EPYC).", "single points with a core hole in r²SCAN, then LAK, then HSE06, in VASP, 3 runs (175 atoms): 3,212 to 5,047 s each on 16 vCPUs (AMD EPYC, Intel Xeon).", "LAK ground state, with core levels and field gradients, in VASP (175 atoms): 826 s on 16 vCPUs (Intel Xeon).", "HSE06 ground state, with core levels and field gradients, in VASP (175 atoms): 3,823 s on 16 vCPUs (Intel Xeon)."]}